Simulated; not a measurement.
{"formula": "Ca6PdIn5", "space_group": "Immm", "property": "plasma frequency and Fermi velocity", "method": {"name": "r²SCAN", "program": "The DFT code and BoltzTraP2 26.3.1", "known_error": "In our tests on 28 metals, its plasma frequencies missed the measured ones by 13% in the median and were mostly too high, most of all in the magnets Fe and FeSn, at 1.7 and 2.6 times the measured."}, "notes": ["BoltzTraP2 interpolated the bands from 5117 irreducible k-points. The sums over the Fermi surface are at 300 K, without spin–orbit coupling. The plasma frequency is Drude's, unscreened. All electrons are taken to have one mean free path λ, which isn't calculated. Correlations that make electrons heavier are left out."], "structure": {"cell": {"a": 5.356, "b": 7.547, "c": 16.069}, "sites": [["Ca", "4g", 0, 0.2334, 0], ["Ca", "8l", 0, 0.2601, 0.3415], ["Pd", "2b", 0, 0.5, 0.5], ["In", "2c", 0.5, 0.5, 0], ["In", "4i", 0, 0, 0.1752], ["In", "4j", 0.5, 0, 0.3318]], "relaxed_in": "r²SCAN", "starting_structure": "a calculated one from the Alexandria database"}, "values": {"plasma_frequency_eV": 5.02, "rms_fermi_velocity_1e5_m_per_s": 7.22, "resistivity_times_mean_free_path_1e-16_ohm_m2": 14.9, "lowest_plasma_frequency_eV": 4.88, "highest_plasma_frequency_eV": 5.11, "resistivity_times_mean_free_path_along_best_axis_1e-16_ohm_m2": 14.2, "resistivity_times_mean_free_path_along_worst_axis_1e-16_ohm_m2": 15.7}, "ground_state": {"method": "r²SCAN", "program": "dft", "energy_above_hull_meV_per_atom": 44, "magnetic_order": "none"}, "notes_on_the_results": {"notes": ["The plasma frequency is 5.11 eV along a, 5.08 along c and 4.88 along b, with a root mean square of 5.02. On their own k-mesh, these sums have 0.50 states per eV and atom at the Fermi level.", "The resistivity times λ is 14.2 × 10⁻¹⁶ Ω m² along a, 14.8 along c and 15.7 along b, with a harmonic mean of 14.9."]}, "run_times": {"this_property": ["r²SCAN single point with band energies, 13 runs (12 atoms, 144 k-points): from 12 s (bands at 48 k-points) to 91 s (bands at 2,002 k-points) on 16 vCPUs (AMD EPYC), summing to 9.7 min.", "BoltzTraP2, band interpolation and Boltzmann transport, 5 runs (12 atoms, 6 bands): from 6 s (48 irreducible k-points) to 31 s (2,002 irreducible k-points) on 4 vCPUs (AMD EPYC), summing to 61 s.", "BoltzTraP2, band interpolation and Boltzmann transport (12 atoms, 6 bands, 5,117 irreducible k-points): 81 s on 32 vCPUs (Intel Xeon).", "Together these used 3.4 vCPU-hours."]}}